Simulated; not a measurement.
{"formula": "MgPd5S", "space_group": "P4/mmm", "property": "plasma frequency and Fermi velocity", "method": {"name": "r²SCAN", "program": "The DFT code and BoltzTraP2 26.3.1", "known_error": "In our tests on 28 metals, its plasma frequencies missed the measured ones by 13% in the median and were mostly too high, most of all in the magnets Fe and FeSn, at 1.7 and 2.6 times the measured."}, "notes": ["BoltzTraP2 interpolated the bands from 450 irreducible k-points. The sums over the Fermi surface are at 300 K, without spin–orbit coupling. The plasma frequency is Drude's, unscreened. All electrons are taken to have one mean free path λ, which isn't calculated. Correlations that make electrons heavier are left out."], "structure": {"cell": {"a": 3.941, "c": 6.867}, "sites": [["Mg", "1a", 0, 0, 0], ["Pd", "1c", 0.5, 0.5, 0], ["Pd", "4i", 0, 0.5, 0.2891], ["S", "1d", 0.5, 0.5, 0.5]], "relaxed_in": "r²SCAN", "starting_structure": "a calculated one, made by putting other elements into a structure from the Materials Project or the Crystallography Open Database and relaxing it with the learned potential PET-OMat"}, "values": {"plasma_frequency_eV": 3.22, "rms_fermi_velocity_1e5_m_per_s": 4.07, "resistivity_times_mean_free_path_1e-16_ohm_m2": 22.2, "lowest_plasma_frequency_eV": 2.97, "highest_plasma_frequency_eV": 3.67, "resistivity_times_mean_free_path_along_best_axis_1e-16_ohm_m2": 21.0, "resistivity_times_mean_free_path_along_worst_axis_1e-16_ohm_m2": 22.8}, "ground_state": {"method": "r²SCAN", "program": "dft", "energy_above_hull_meV_per_atom": 30, "magnetic_order": "none"}, "notes_on_the_results": {"notes": ["The plasma frequency is 2.97 eV in the ab plane and 3.67 along c, with a root mean square of 3.22. On their own k-mesh, these sums have 0.37 states per eV and atom at the Fermi level.", "The resistivity times λ is 22.8 × 10⁻¹⁶ Ω m² in the ab plane and 21.0 along c, with a harmonic mean of 22.2."]}, "run_times": {"this_property": ["r²SCAN single point with band energies, 2 runs (7 atoms, 392 k-points): 13 s (bands at 84 k-points) and 15 s (bands at 192 k-points) on 4 vCPUs (AMD EPYC).", "r²SCAN single point with band energies, 3 runs (7 atoms, 392 k-points): from 8 s (bands at 450 k-points) to 10 s (bands at 320 k-points) on 16 vCPUs (AMD EPYC), summing to 28 s.", "BoltzTraP2, band interpolation and Boltzmann transport, 3 runs (7 atoms, 4 bands): from 4 s (84 irreducible k-points) to 6 s (450 irreducible k-points) on 4 vCPUs (Intel Xeon), summing to 15 s.", "Together these used 10 vCPU-minutes."]}}